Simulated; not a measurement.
{"formula": "PdInSn", "space_group": "Fmmm", "property": "orbital make-up of the electronic states", "method": {"name": "r²SCAN, with Löwdin's projections of the states", "program": "our DFT code", "known_error": "In our tests on 61 crystals, our DFT code and VASP agreed within 0.05 eV on a centre and 1 point on a share nine times in ten, but another choice of orbitals often changes a share by 10 to 60% of itself, and typically moves a centre by 0.1 eV, or by 0.3 for an early metal's d and 0.7 for a metal's p."}, "notes": ["Our DFT code projects the states on free atoms' orbitals, made orthogonal by Löwdin's method, and our own script averages over energy, so counts and shares are approximate.", "A shell's centre is the mean energy of the middle 80% of its filled states, over all its element's atoms, and its marks are the means around their 10% and 90% points. Its count includes its share of the bonds, so a formally empty shell has one too.", "Energies are from the Fermi level, and states are counted down to −12 eV, or −17 for In 5s, In 5p, Sn 5s and Sn 5p. A shell may have gaps between its marks, so its centre is a mean and needn't be a level. Weight in a distant band can pull a mark far out, and the centre too.", "Densities of states are of both spins, and are converged to about 5%, except beside narrow peaks and in dips. Those at the Fermi level are averaged over about 0.1 eV, so beside a steep edge they take in its tail.", "The rest of the states lies in shells that aren't named, such as most elements' outer s, or in no orbital, as between the atoms. Most metals' empty p shells aren't projected on, so their neighbours' counts and shares take in part of that weight.", "These states are calculated without spin–orbit coupling, which would split In 5p and Sn 5p."], "values": {"filled_shells": {"Pd 4d": {"electrons_per_atom": 9.3, "centre_eV": -3.55, "lower_mark_eV": -5.2, "upper_mark_eV": -2.0}, "In 5s": {"electrons_per_atom": 1.2, "centre_eV": -5.17, "lower_mark_eV": -8.5, "upper_mark_eV": -1.2}, "In 5p": {"electrons_per_atom": 1.9, "centre_eV": -3.74, "lower_mark_eV": -8.8, "upper_mark_eV": -0.5}, "Sn 5s": {"electrons_per_atom": 1.5, "centre_eV": -7.05, "lower_mark_eV": -10.0, "upper_mark_eV": -1.7}, "Sn 5p": {"electrons_per_atom": 2.4, "centre_eV": -3.59, "lower_mark_eV": -7.7, "upper_mark_eV": -0.7}}, "states_at_the_fermi_level_per_eV_per_atom": 0.38, "mean_states_per_eV_per_atom_in_ranges_from_the_fermi_level": {"−1.5 to 0 eV": 0.41, "−0.3 to 0 eV": 0.39, "0 to 0.3 eV": 0.37, "0 to 1.5 eV": 0.34}, "shares_at_the_fermi_level_percent": {"In 5p": 31, "Sn 5p": 30, "Pd 4d": 17, "Sn 5s": 9, "In 5s": 7, "the rest": 6}, "states_at_the_fermi_level_per_eV_per_atom_of_its_element": {"Pd 4d": 0.19, "In 5s": 0.078, "In 5p": 0.35, "Sn 5s": 0.11, "Sn 5p": 0.34}}, "structure": {"cell": {"a": 5.67, "b": 9.212, "c": 9.447}, "sites": [["Pd", "8f", 0.25, 0.25, 0.25], ["In", "8h", 0, 0.1618, 0], ["Sn", "8i", 0, 0, 0.3408]], "relaxed_in": "r²SCAN", "starting_structure": "a calculated one, made by putting other elements into a structure from the Materials Project or the Crystallography Open Database and relaxing it with the learned potential PET-OMat"}, "ground_state": {"method": "r²SCAN", "program": "our DFT code", "energy_above_hull_meV_per_atom": 70, "magnetic_order": "none"}, "notes_on_the_results": {"notes": ["Within 1.5 eV of the Fermi level the density of states, per eV and atom and averaged over about 0.1 eV, is highest (0.45) at −0.65 eV. Within 1.5 eV of the Fermi level it is lowest (0.31) at +0.55 eV.", "The remaining notes are on the crystal's structure and ground state.", "The crystal lies 70 meV per atom above another structure of this formula, one from Alexandria in space group F-43m."]}, "run_times": {"this_property": ["Our DFT code, r²SCAN single point with density of states (6 atoms, 8×8×8 k-mesh, 15×15×15 k-mesh for the density of states): 17 s on 16 vCPUs (AMD EPYC)."]}}